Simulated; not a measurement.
{"formula": "Ba(OH)2·3H2O", "space_group": "Pnma", "property": "Bader charges", "method": {"name": "r²SCAN+rVV10, with Bader's analysis of the density", "program": "our DFT code", "known_error": "In our tests on over 100 crystals, our DFT code's and VASP's mean charges of an element differed by 0.01 e in the median, and by about 0.3 e at most, in perchlorates, where our DFT code's match a calculation with all the electrons."}, "notes": ["Sites are numbered by element in the order of the structure's list, and are given only where an element's atoms differ by 0.05 e or more.", "A Bader charge is not an oxidation state: in a salt it's usually smaller, and in an alloy it also counts how the atoms share the space.", "Our own script averages the atoms' charges, and gives any maximum of the density on a bond between two like atoms of a non-metal or metalloid to those atoms.", "The remaining notes are on the crystal's structure and ground state.", "The gap in r²SCAN+rVV10 is typically 20 to 30% too narrow, by our tests."], "values": {"mean_charges_e": {"Ba": 1.68, "O": -1.31, "H": 0.61}, "charges_of_unlike_sites_e": {"H1": 0.56, "H2": 0.62, "H3": 0.63, "H4": 0.63}, "mean_basin_volumes_Å3": {"Ba": 24.2, "O": 17.1, "H": 1.7}}, "structure": {"cell": {"a": 7.527, "b": 11.192, "c": 5.876}, "sites": [["Ba", "4c", 0.0337, 0.25, 0.078], ["O", "4c", 0.3946, 0.25, 0.9733], ["O", "8d", 0.0586, 0.0784, 0.7561], ["O", "8d", 0.2273, 0.0971, 0.3673], ["H", "8d", 0.0391, 0.5225, 0.2592], ["H", "8d", 0.0482, 0.6801, 0.396], ["H", "8d", 0.1686, 0.0839, 0.5196], ["H", "8d", 0.1965, 0.525, 0.8348]], "relaxed_in": "r²SCAN+rVV10", "starting_structure": "a measured one from the Crystallography Open Database"}, "ground_state": {"method": "r²SCAN+rVV10", "program": "our DFT code", "energy_above_hull_meV_per_atom": 0, "magnetic_order": "none"}, "run_times": {"this_property": ["Our DFT code, r²SCAN+rVV10 single point with Bader charges (56 atoms, 80 k-points): 18 s on 16 vCPUs (AMD EPYC)."]}}